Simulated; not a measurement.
{"fragment": "Ir(CH3C(O)CHC(CH2)O)(acac)", "formula": "IrC10H13O4", "abbreviations": {"acac": "acetylacetonate, C5H7O2"}, "face": "IrAl(110)", "about": "Part of a network of reactions for the thermal atomic layer deposition of IrAl on itself. The slab was cut from the crystal at rev-vdW-DF2's lattice (a = 3.006 Å), and is 6.5 Å thick, with its lowest 50% of atoms held and Al and Ir outermost. In rev-vdW-DF2 it had the lowest surface energy, by only 1 to 3%, of 8 endings of 5 low-index faces that aren't polar, each in its smallest cell, at chemical potentials midway between those of the film's equilibria with its two neighbouring solids. In rev-vdW-DF2's tests of this slab with Cl, CO and an adatom, a finer k-mesh than the energies' moved an energy of adsorption by up to 0.04 eV (2.2%), a wider cell (where the site was the same) by 0.02 eV (1.0%), and more held layers by 0.08 eV (4.1%), where the percentages are of those energies' mean size.", "method": "Plane-wave PAW DFT. rev-vdW-DF2 made the structures and vibrations, from starts that learned potentials proposed, and r²SCAN+rVV10, optB88-vdW and RPBE are single points on those structures. optB88-vdW is close kin to rev-vdW-DF2, so their agreement shows little, and RPBE has no dispersion, so it binds large fragments too weakly. A star marks what is adsorbed. Each fragment is alone in its cell on a clean face, where a film that grows is crowded and rough. Energies are electronic, with no zero-point energy unless they say so. The slab is Al56Ir56, with its lowest 56 atoms held, in a cell of 1.79 nm² by 25 Å, with a dipole correction. Its k-mesh is 2×2 shifted for structures and 2×2 shifted for energies, which are extrapolated from a Gaussian smearing of 0.2 eV. Each energy had a search for lower electronic states. rev-vdW-DF2's also tested for a magnet, and the other methods have spin only where it found one. Free molecules and solids were relaxed in rev-vdW-DF2 too, in cells and meshes of their own, and each method has one cutoff for them and the slab. Atoms count as bonded within 1.22 times the sum of their covalent radii plus 0.1 Å, and hollows of different stacking aren't told apart. Wavenumbers are with the slab held still, so by the reduced mass the stretch of a bond to one of its atoms is too low, by up to about half where that atom is much the lighter.", "search": "The learned potential PET-MAD relaxed 112 starts, which were made by docking it at random sites. It then tried 96 changes to the lowest. Another learned potential relaxed 144 more starts. DFT relaxed 5 of the proposed structures. Its state came from none of those searches' starts, but from a second search or a saddle's descent.", "known_errors": ["Against 9 binding energies of H, O and small molecules on Ru, Rh and Ir, derived from measurements, the mean absolute error was 0.33 eV (29% of the mean size) in rev-vdW-DF2, 0.49 (43%) in r²SCAN+rVV10, 0.33 (29%) in optB88-vdW and 0.29 (25%) in RPBE. In rev-vdW-DF2, all of them were too strong. RPBE's error is mostly that of NH₃ and two alkanes, which it binds too weakly or not at all. In rev-vdW-DF2, 7 differences between them of over 0.2 eV (0.61 on average) were 25% off, and 100% had the right sign. So rev-vdW-DF2 missed our pass mark (0.2 eV and 25%, with differences under 50% off and 85% right in sign). Trends between faces are barely tested. No measured case had a halogen, a precursor or a large ligand, or was on Mo or a compound.", "In all 26 whole reactions that were checked against tabulated enthalpies (of metal halides, carbonyls and RuO₄), all four methods put the way from the gaseous precursor to the film too far uphill, by a mean 1.6 to 1.9 eV a molecule (47% to 57% of the mean size). Their spread doesn't show this error, and how it's shared among the steps is unknown.", "A random 75 early fragments were searched again, about three times as hard and from another seed. In rev-vdW-DF2 that found a state over 0.1 eV lower (3% of a mean formation energy) in 6 of them, by at most 0.8 eV. The larger ones among them had had about 50 to 65 starts on PET-MAD, where later ones have 112."], "first_starts_that_became_something_else_on_PET-MAD": {"Ir(CH3C(O)CHC(CH)O)(acac)* + H*": 2, "Ir(CH3C(O)CHC(CH2)O)(CH3C(O)CC(CH3)O)* + H*": 2, "Ir(CH3C(O)CC(CH2)O)(acac)* + H*": 1}, "formation_energy_eV": {"reaction": "Ir(solid) + 10 CH4(g) + 4 H2O(g) → Ir(CH3C(O)CHC(CH2)O)(acac)* + 17.5 H2(g)", "rev-vdW-DF2": 9.74, "r²SCAN+rVV10": 10.74, "optB88-vdW": 9.33, "RPBE": 13.9, "range": "4.57 eV, 42% of their mean size (1.41 eV without RPBE)", "signs": "agree"}, "in_rev-vdW-DF2": {"bonded": "Ir to 2 Al and 2 Ir; C to 1 Ir (×3); C to 1 Al; O to 1 Al (×3)", "bonds_to_the_slab_Å": {"Ir1–Ir(s)": [2.6, 2.71], "Ir1–Al(s)": [2.83, 2.95], "C2–Ir(s)": [2.24], "C5–Al(s)": [2.43], "O6–Al(s)": [1.86], "C7–Ir(s)": [2.19], "C9–Ir(s)": [2.37], "O14–Al(s)": [1.9], "O28–Al(s)": [2.0]}, "own_bonds_Å": {"C2–C5": 1.43, "C5–O6": 1.33, "C5–C7": 1.47, "C7–C9": 1.43, "C9–C10": 1.51, "Ir1–O14": 2.04, "C9–O14": 1.39, "C15–C19": 1.5, "Ir1–O20": 2.02, "C19–O20": 1.29, "C19–C21": 1.41, "C21–C23": 1.39, "C23–C24": 1.49, "Ir1–O28": 2.02, "C23–O28": 1.32}, "bader_charge_e": -1.54, "bader_charges_e": {"Ir1": 0.59, "C2": -0.11, "C5": 0.61, "O6": -1.3, "C7": -0.09, "C9": 0.4, "C10": 0.01, "O14": -1.2, "C15": 0.03, "C19": 0.73, "O20": -1.06, "C21": -0.02, "C23": 0.63, "C24": 0.01, "O28": -1.22}, "work_function_eV": {"clean": 5.18, "with_it": 3.95}, "d_band_centre_of_the_bonded_atoms_when_clean_eV": -1.7, "largest_move_of_a_slab_atom_Å": 0.27, "poses_and_their_eV_above_it_on_the_structures_mesh": [["Ir to 2 Al and 2 Ir; C to 1 Ir (×3); C to 1 Al; O to 1 Al (×3)", 0.0], ["Ir to 1 Ir; C to 1 Ir (×2); C to 1 Al; O to 1 Al (×2)", 0.45], ["Ir to 1 Ir; C to 1 Ir (×3); C to 1 Al; O to 1 Al (×2); C to 1 Al and 1 Ir", 0.53], ["Ir to 1 Al and 1 Ir; C to 1 Ir (×3); C to 1 Al and 1 Ir; O to 1 Al (×2)", 0.56], ["Ir to 2 Al and 2 Ir; C to 1 Ir (×4); C to 1 Al and 1 Ir; O to 1 Al", 0.74]], "structure_Å": "Ir1 0.00 0.00 2.02; C2 3.86 -2.48 2.10; H3 4.89 -2.54 2.45; H4 3.29 -1.65 2.53; C5 3.21 -3.75 2.01; O6 3.94 -4.86 1.95; C7 1.76 -4.01 2.03; H8 1.52 -4.94 2.55; C9 0.72 -3.03 1.99; C10 -0.53 -3.26 2.80; H11 -0.32 -2.93 3.84; H12 -0.80 -4.32 2.80; H13 -1.38 -2.66 2.44; O14 1.12 -1.70 1.85; C15 -0.25 0.05 6.30; H16 0.82 -0.10 6.50; H17 -0.75 -0.91 6.45; H18 -0.65 0.78 7.02; C19 -0.44 0.50 4.88; O20 0.05 -0.32 4.01; C21 -1.10 1.71 4.60; H22 -1.45 2.27 5.46; C23 -1.37 2.28 3.36; C24 -2.10 3.58 3.26; H25 -1.50 4.31 2.69; H26 -2.34 3.98 4.25; H27 -3.03 3.43 2.67; O28 -1.00 1.74 2.22; Al(s) -1.26 2.01 0.26; Al(s) 1.32 -1.46 -0.03; Ir(s) 1.19 1.10 -0.16; Ir(s) -1.25 -0.59 -0.19; Ir(s) 3.75 -2.34 -0.13; Al(s) 3.82 -5.13 0.11; Ir(s) 1.19 -4.09 -0.07"}, "run_times": ["a search for a fragment's poses with the learned potential PET-MAD (140 atoms): 1,396 s on 16 vCPUs (AMD EPYC).", "relaxations with a learned potential, and not DFT (140 atoms): 37 s on one shared H100.", "rev-vdW-DF2 relaxation of a slab, 6 runs (112 to 140 atoms): 81 to 481 s each on 16 vCPUs (AMD EPYC).", "rev-vdW-DF2 single point on a slab, with a search for lower electronic states, 3 runs (112 to 140 atoms): 57 to 1,024 s each on 16 vCPUs (AMD EPYC, Intel Xeon).", "r²SCAN+rVV10 single point on a slab, with a search for lower electronic states, 2 runs (112 to 140 atoms): 245 to 343 s each on 16 vCPUs (AMD EPYC, Intel Xeon).", "optB88-vdW single point on a slab, with a search for lower electronic states, 2 runs (112 to 140 atoms): 71 to 75 s each on 16 vCPUs (AMD EPYC).", "RPBE single point on a slab, with a search for lower electronic states, 2 runs (112 to 140 atoms): 50 to 74 s each on 16 vCPUs (AMD EPYC, Intel Xeon).", "rev-vdW-DF2 force constants of an adsorbate by finite differences in the DFT code, 5 runs (140 atoms): 902 to 1,040 s each on 16 vCPUs (AMD EPYC)."]}